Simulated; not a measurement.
{"material": "amorphous Zr₀.₆Mg₀.₄O₁.₆ on Si", "family": "amorphous insulators on silicon, germanium and other cubic channels", "design": {"channel": "Si", "host": "Zr", "guest": "Mg", "share": 0.4, "nitrogen": 0}, "what": "one cell of amorphous Zr₀.₆Mg₀.₄O₁.₆", "formula": "Mg16Zr24O64", "method": "Quenched from the melt with the learned potential PET-MAD, which also gave the vibrations, and relaxed with its cell in r²SCAN (our DFT code). The gap with vibrations is from one snapshot, so its difference from the gap at rest is noisy. A gap is at Γ. It passes over one filled level for every 20 anions, and up to as many empty ones that are spread over fewer than ten atoms. The optical permittivity is from r²SCAN in VASP.", "check_against_measurements": {"summary": "This method failed its check, against internal photoemission from one group on 12 channels and photoemission from seven groups on silicon. Between channels, a change in the insulator's conduction edge over the channel's valence edge was 0.68 eV off (root mean square), where 0.5 was allowed and predicting no change gives 0.70. A change of insulator was 0.69 eV off for electrons, against 0.64, and 0.87 for holes, against 0.92. Without silica, both were about twice as far off as predicting no change. Against internal photoemission, the conduction edges of insulators other than silica lay 0.5 eV too low on silicon, on average, and 0.5 eV too high on germanium. Barriers for holes were 0.7 eV too high on average, and Al₂O₃'s and HfO₂'s on silicon 0.9 to 2.3 eV too high. Nine of the alloy channels weren't compared, SiGe among them. The channel's gap, which the barrier for electrons subtracts, is unchecked, as are the density, the permittivity and the bonds.", "properties": {}}, "caveats": ["By our own rule, a cell is partly crystallised if its cations' strongest Bragg peak is over half a perfect crystal's. Glassy ones have 0.15 to 0.4 of it, and some lie between.", "The hybrid's gaps of these glasses can miss those of real films by about 2 eV either way. Silica's is 9.9 eV against a measured 8.9 (Afanas'ev and Stesmans, 2000)."], "quench_ps": 14.7, "partly_crystallised": false, "density_g_cm3": 4.584, "optical_permittivity_zz": 3.886, "gap_ev": {"r2scan": 4.495, "hse06": 5.571, "dielectric_dependent_pbe0": 6.398, "dielectric_dependent_pbe0_with_vibrations": 6.037}, "cations": {"Mg": {"anions_around": 5.0, "median_bond_angstrom": 2.032}, "Zr": {"anions_around": 6.375, "median_bond_angstrom": 2.136}}, "largest_force_left_ev_angstrom": 0.039, "structure_from_learned_potential": {"lattice_angstrom": [[10.943, 0.0, 0.0], [0.0, 10.943, 0.0], [0.0, 0.0, 10.943]], "sites_fractional": [["Mg", 0.6263, 0.4124, 0.2747], ["O", 0.7772, 0.9926, 0.972], ["O", 0.3235, 0.0808, 0.9421], ["Mg", 0.8895, 0.2744, 0.813], ["Zr", 0.2667, 0.8671, 0.2564], ["O", 0.8946, 0.8034, 0.1551], ["O", 0.8946, 0.4371, 0.9126], ["Zr", 0.0861, 0.2386, 0.5376], ["O", 0.9005, 0.1748, 0.4837], ["O", 0.6214, 0.5016, 0.8163], ["O", 0.2818, 0.9695, 0.7375], ["Zr", 0.3968, 0.1098, 0.1254], ["O", 0.7469, 0.919, 0.6867], ["O", 0.6097, 0.2332, 0.3755], ["Zr", 0.8879, 0.0081, 0.5885], ["Mg", 0.8936, 0.2136, 0.2993], ["Zr", 0.5403, 0.5081, 0.6306], ["O", 0.9122, 0.0968, 0.763], ["Mg", 0.7973, 0.7501, 0.6631], ["Zr", 0.3999, 0.1231, 0.7742], ["O", 0.6616, 0.3783, 0.0981], ["Mg", 0.8288, 0.4271, 0.0835], ["Zr", 0.8031, 0.5508, 0.4691], ["O", 0.3841, 0.5348, 0.7288], ["O", 0.1033, 0.7502, 0.2844], ["O", 0.2068, 0.7405, 0.8301], ["O", 0.0545, 0.2435, 0.9005], ["Zr", 0.0585, 0.4552, 0.2912], ["O", 0.4555, 0.4622, 0.2748], ["O", 0.053, 0.2814, 0.35], ["O", 0.3456, 0.2545, 0.2518], ["O", 0.4233, 0.7483, 0.9048], ["Zr", 0.0559, 0.7042, 0.1027], ["Mg", 0.5292, 0.812, 0.151], ["O", 0.7222, 0.9958, 0.4625], ["Zr", 0.2927, 0.888, 0.9281], ["O", 0.4896, 0.8395, 0.5437], ["O", 0.8873, 0.2646, 0.1272], ["Zr", 0.0745, 0.4075, 0.9758], ["Mg", 0.7995, 0.5435, 0.8047], ["O", 0.7175, 0.2325, 0.9007], ["Mg", 0.5782, 0.6577, 0.9128], ["Zr", 0.3056, 0.6004, 0.8822], ["Zr", 0.0673, 0.5113, 0.6434], ["Zr", 0.4182, 0.2013, 0.4199], ["O", 0.158, 0.6685, 0.589], ["Mg", 0.0495, 0.8063, 0.8003], ["O", 0.6656, 0.58, 0.3464], ["O", 0.7019, 0.1509, 0.6458], ["Zr", 0.8283, 0.885, 0.3119], ["Zr", 0.7992, 0.8104, 0.9855], ["Mg", 0.624, 0.0494, 0.3036], ["Zr", 0.1037, 0.0949, 0.8008], ["O", 0.2072, 0.8013, 0.0813], ["O", 0.969, 0.8363, 0.642], ["O", 0.4414, 0.3683, 0.5345], ["O", 0.967, 0.7266, 0.9417], ["O", 0.6593, 0.651, 0.5756], ["O", 0.0782, 0.0633, 0.6099], ["O", 0.9756, 0.5257, 0.1374], ["O", 0.5484, 0.0183, 0.7853], ["O", 0.893, 0.5873, 0.6562], ["O", 0.977, 0.3414, 0.6556], ["O", 0.2239, 0.0372, 0.2017], ["O", 0.2356, 0.1598, 0.4465], ["O", 0.189, 0.4064, 0.5438], ["O", 0.9984, 0.5532, 0.4403], ["Zr", 0.557, 0.3628, 0.9374], ["O", 0.1035, 0.947, 0.901], ["O", 0.8142, 0.3852, 0.3628], ["Zr", 0.554, 0.7191, 0.4072], ["Zr", 0.7347, 0.2584, 0.5092], ["O", 0.1988, 0.5499, 0.0337], ["O", 0.8035, 0.062, 0.2399], ["O", 0.2247, 0.5071, 0.2921], ["O", 0.4183, 0.2847, 0.0368], ["O", 0.403, 0.9209, 0.0964], ["O", 0.4447, 0.0461, 0.3219], ["O", 0.1555, 0.475, 0.8083], ["O", 0.5844, 0.1121, 0.1307], ["O", 0.6423, 0.8532, 0.2907], ["O", 0.97, 0.9379, 0.4204], ["Mg", 0.1781, 0.1943, 0.2617], ["Zr", 0.3399, 0.4259, 0.1448], ["O", 0.4285, 0.613, 0.5046], ["O", 0.707, 0.4212, 0.5852], ["O", 0.4167, 0.7542, 0.2836], ["O", 0.4614, 0.2985, 0.7857], ["Mg", 0.3134, 0.3696, 0.6844], ["O", 0.2278, 0.8644, 0.4554], ["Mg", 0.3424, 0.4823, 0.4225], ["Mg", 0.2518, 0.0141, 0.5588], ["Zr", 0.0495, 0.766, 0.4695], ["Mg", 0.7273, 0.0655, 0.8098], ["O", 0.2309, 0.2117, 0.707], ["O", 0.4365, 0.096, 0.5798], ["O", 0.8505, 0.7372, 0.4349], ["O", 0.6525, 0.7348, 0.0553], ["Mg", 0.3232, 0.7485, 0.5707], ["O", 0.7449, 0.7125, 0.8355], ["O", 0.446, 0.5142, 0.9956], ["Zr", 0.5893, 0.9795, 0.6019], ["Zr", 0.7511, 0.1524, 0.0699], ["O", 0.1529, 0.3376, 0.1317]]}, "structure_after_r2scan": {"lattice_angstrom": [[10.862, 0.026, -0.026], [0.026, 11.168, 0.073], [-0.026, 0.073, 10.758]], "sites_fractional": [["Mg", 0.6276, 0.4254, 0.2735], ["O", 0.7806, 0.9848, 0.9723], ["O", 0.3173, 0.0844, 0.9415], ["Mg", 0.8908, 0.271, 0.8127], ["Zr", 0.2645, 0.865, 0.254], ["O", 0.8975, 0.799, 0.1527], ["O", 0.8936, 0.4331, 0.9055], ["Zr", 0.0881, 0.2356, 0.5396], ["O", 0.8978, 0.1725, 0.4852], ["O", 0.6168, 0.5017, 0.8184], ["O", 0.2858, 0.9803, 0.7372], ["Zr", 0.398, 0.11, 0.1264], ["O", 0.7482, 0.9183, 0.6974], ["O", 0.6149, 0.2288, 0.3851], ["Zr", 0.8877, 0.0072, 0.59], ["Mg", 0.8875, 0.2125, 0.3018], ["Zr", 0.5365, 0.5099, 0.6308], ["O", 0.9146, 0.0966, 0.7671], ["Mg", 0.7977, 0.7512, 0.664], ["Zr", 0.4009, 0.1317, 0.7737], ["O", 0.6571, 0.407, 0.0944], ["Mg", 0.8283, 0.4232, 0.079], ["Zr", 0.8002, 0.5544, 0.4678], ["O", 0.3816, 0.5396, 0.7311], ["O", 0.1047, 0.755, 0.2836], ["O", 0.2307, 0.7518, 0.8001], ["O", 0.0571, 0.2437, 0.9009], ["Zr", 0.0561, 0.4479, 0.2891], ["O", 0.4509, 0.4474, 0.2814], ["O", 0.0498, 0.2768, 0.3483], ["O", 0.339, 0.2504, 0.2477], ["O", 0.4293, 0.7455, 0.92], ["Zr", 0.0607, 0.6975, 0.1041], ["Mg", 0.5293, 0.8102, 0.1447], ["O", 0.7212, 0.9823, 0.4677], ["Zr", 0.3001, 0.8922, 0.9245], ["O", 0.4864, 0.8417, 0.5541], ["O", 0.8793, 0.2621, 0.1276], ["Zr", 0.0737, 0.4082, 0.968], ["Mg", 0.7945, 0.536, 0.7939], ["O", 0.7176, 0.2311, 0.9049], ["Mg", 0.5841, 0.6526, 0.9183], ["Zr", 0.3064, 0.607, 0.8852], ["Zr", 0.0628, 0.5078, 0.6346], ["Zr", 0.4204, 0.2105, 0.4186], ["O", 0.1531, 0.6618, 0.5855], ["Mg", 0.0613, 0.8036, 0.7959], ["O", 0.6564, 0.5864, 0.3495], ["O", 0.7041, 0.1467, 0.6448], ["Zr", 0.8275, 0.8804, 0.309], ["Zr", 0.805, 0.805, 0.9803], ["Mg", 0.6258, 0.0498, 0.3088], ["Zr", 0.1085, 0.0938, 0.8053], ["O", 0.2121, 0.7952, 0.0745], ["O", 0.9694, 0.8363, 0.6421], ["O", 0.44, 0.374, 0.5354], ["O", 0.9781, 0.7253, 0.9382], ["O", 0.6576, 0.6529, 0.5791], ["O", 0.0802, 0.0627, 0.6117], ["O", 0.9726, 0.5216, 0.1347], ["O", 0.547, 0.0228, 0.7924], ["O", 0.893, 0.5889, 0.651], ["O", 0.97, 0.3409, 0.6499], ["O", 0.2227, 0.0335, 0.2016], ["O", 0.2368, 0.1607, 0.447], ["O", 0.1868, 0.4046, 0.5377], ["O", 0.9943, 0.547, 0.4351], ["Zr", 0.5587, 0.3625, 0.9392], ["O", 0.1092, 0.9418, 0.8993], ["O", 0.8075, 0.389, 0.3636], ["Zr", 0.5504, 0.7277, 0.4136], ["Zr", 0.7387, 0.2667, 0.5177], ["O", 0.1913, 0.5538, 0.0286], ["O", 0.8059, 0.0585, 0.2435], ["O", 0.2202, 0.5092, 0.2861], ["O", 0.4208, 0.282, 0.0359], ["O", 0.4056, 0.9253, 0.0947], ["O", 0.447, 0.0552, 0.3235], ["O", 0.1574, 0.4738, 0.8026], ["O", 0.5881, 0.1157, 0.13], ["O", 0.6398, 0.8554, 0.2892], ["O", 0.9676, 0.9373, 0.4199], ["Mg", 0.1735, 0.1876, 0.2603], ["Zr", 0.3368, 0.4202, 0.144], ["O", 0.4242, 0.6183, 0.5062], ["O", 0.7086, 0.4264, 0.594], ["O", 0.4157, 0.7564, 0.2822], ["O", 0.4604, 0.3032, 0.7827], ["Mg", 0.3077, 0.3755, 0.6899], ["O", 0.2272, 0.8622, 0.4602], ["Mg", 0.337, 0.4894, 0.4238], ["Mg", 0.2558, 0.0125, 0.554], ["Zr", 0.0504, 0.769, 0.4698], ["Mg", 0.7287, 0.065, 0.8119], ["O", 0.228, 0.2169, 0.7059], ["O", 0.4401, 0.1016, 0.5795], ["O", 0.8521, 0.7357, 0.4319], ["O", 0.6599, 0.7341, 0.0575], ["Mg", 0.3176, 0.7455, 0.5945], ["O", 0.7496, 0.7021, 0.8359], ["O", 0.4363, 0.5081, 0.9958], ["Zr", 0.5884, 0.9797, 0.6074], ["Zr", 0.7575, 0.1375, 0.07], ["O", 0.1512, 0.3397, 0.1285]]}, "run_times": ["r²SCAN and HSE06 on the channel's crystal in our DFT code (8 atoms): 26 s on 16 vCPUs (Intel Xeon).", "melt, quench and vibrations of the glass with PET-MAD, 6 runs (104 atoms): 2,075 to 2,590 s each on 4 vCPUs (AMD EPYC).", "r²SCAN relaxation of the glass in our DFT code, 6 runs (104 atoms): 105 to 315 s each on 16 vCPUs (AMD EPYC, Intel Xeon).", "levels of the glass in our DFT code, once with HSE06 and twice with dielectric-dependent PBE0, 6 runs (104 atoms): 206 to 474 s each on 16 vCPUs (AMD EPYC, Intel Xeon).", "melt and quench of the insulator on the channel with PET-MAD, 10 runs (221 atoms): 810 to 1,587 s each on 16 vCPUs (AMD EPYC, Intel Xeon).", "r²SCAN relaxation of the stack in our DFT code, 10 runs (221 atoms): 81 to 308 s each on 16 vCPUs (AMD EPYC, Intel Xeon)."]}